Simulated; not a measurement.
{"formula": "MnNiRh3", "space_group": "Pnma", "property": "plasma frequency and Fermi velocity", "method": {"name": "r²SCAN", "program": "The DFT code and BoltzTraP2 26.3.1", "known_error": "In our tests on 28 metals, its plasma frequencies missed the measured ones by 13% in the median and were mostly too high, most of all in the magnets Fe and FeSn, at 1.7 and 2.6 times the measured."}, "notes": ["BoltzTraP2 interpolated the bands from 2424 irreducible k-points. The sums over the Fermi surface are at 300 K, without spin–orbit coupling. The plasma frequency is Drude's, unscreened. All electrons are taken to have one mean free path λ, which isn't calculated. Correlations that make electrons heavier are left out.", "These are the figures of the magnetic order that is given, and can change much with that order.", "The remaining notes are on the crystal's structure and ground state.", "r²SCAN can give a metal moments that are too large, or that the real one lacks, and can choose the wrong order."], "values": {"plasma_frequency_eV": 2.97, "rms_fermi_velocity_1e5_m_per_s": 2.0, "resistivity_times_mean_free_path_1e-16_ohm_m2": 12.5, "lowest_plasma_frequency_eV": 1.78, "highest_plasma_frequency_eV": 3.76, "resistivity_times_mean_free_path_along_best_axis_1e-16_ohm_m2": 8.32, "resistivity_times_mean_free_path_along_worst_axis_1e-16_ohm_m2": 29.4}, "structure": {"cell": {"a": 5.28, "b": 3.771, "c": 13.172}, "sites": [["Mn", "4c", 0.107, 0.25, 0.1496], ["Ni", "4c", 0.132, 0.25, 0.5489], ["Rh", "4c", 0.1035, 0.25, 0.3549], ["Rh", "4c", 0.1373, 0.25, 0.9523], ["Rh", "4c", 0.1496, 0.25, 0.7476]], "relaxed_in": "r²SCAN", "starting_structure": "a calculated one from the Alexandria database"}, "ground_state": {"method": "r²SCAN", "program": "dft", "energy_above_hull_meV_per_atom": 43, "magnetic_order": "antiferromagnetic"}, "notes_on_the_results": {"notes": ["The plasma frequency is 3.76 eV along a, 3.02 along b and 1.78 along c, with a root mean square of 2.97. On their own k-mesh, these sums have 1.11 states per eV and atom at the Fermi level.", "The resistivity times λ is 8.32 × 10⁻¹⁶ Ω m² along a, 11.7 along b and 29.4 along c, with a harmonic mean of 12.5."]}, "run_times": {"this_property": ["r²SCAN single point with band energies, 26 runs (20 atoms, 360 k-points, spin-polarised): from 89 s (bands at 64 k-points) to 5.1 min (bands at 160 k-points) on 16 vCPUs (Intel Xeon), summing to 87 min.", "BoltzTraP2, band interpolation and Boltzmann transport, 5 runs (20 atoms): from 6 s (40 bands, 64 irreducible k-points) to 56 s (42 bands, 2,424 irreducible k-points) on 4 vCPUs (AMD EPYC), summing to 92 s.", "Together these used 23 vCPU-hours."]}}